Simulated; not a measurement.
{"formula": "Bi2Se3", "space_group": "Pnma", "property": "point defect", "of": {"defect": "As on Se's site", "site": ["Se", "4c", 0.3745, 0.25, 0.5531]}, "method": {"name": "HSE06 supercell at one k-point, with the atoms held where r²SCAN+rVV10 left them after a search in PBEsol, and corrected for its size", "program": "VASP 6.6.1, with our DFT code for the band gap and the permittivities, and pydefect 0.10.1 for the correction", "known_error": "Only two deep acceptors' levels were checked, which were 0.06 and 0.13 eV deeper than measured."}, "notes": ["Charges from +3 to −1 were calculated, in a supercell of 60 atoms whose images lie 11.5 Å apart. There, at one mean-value k-point, away from Γ, VASP relaxed 16 defect structures with PBEsol, and then, with r²SCAN+rVV10, the best at each charge that the defect held. A relaxation stops, often at its first step in the second functional, once it is predicted to gain under 4 meV more in the first or 8 meV in the second, and that gain is counted. One that runs out of steps may have up to 50 meV left. The size correction (after Kumagai and Oba) uses a static permittivity of 19 to 109 by axis. Of three sites it is on the one that is lowest at a charge of −1, by 0.01 and 0.02 eV in PBEsol. Its other charges were started only there, and on another site its levels may differ.", "Only the nearest neighbours are listed, so longer bonds may be left out.", "The remaining notes are on the crystal's structure and ground state.", "A real form can lie above another if it is made at high pressure or temperature. DFT can also misrank two forms, as r²SCAN puts rutile above anatase, and hcp Co above bcc.", "Without spin–orbit coupling, the gap in r²SCAN+rVV10 of a compound of Pb, Bi or Po can be far wider than the real one, as it is in PbTe and Bi₂Te₃.", "With spin–orbit coupling a gap in r²SCAN+rVV10 is usually too narrow, so it needn't be nearer the real one than the gap without."], "caution": "The crystal's structure or ground state is in some doubt; see the notes after the results.", "values": {"host_band_gap_eV": 1.53, "stable_charges": [3, 1, -1], "transition_levels": [{"charges": "+3/+1", "above_valence_band_eV": 0.62, "below_conduction_band_eV": 0.91}, {"charges": "+1/-1", "above_valence_band_eV": 0.85, "below_conduction_band_eV": 0.67}]}, "structure": {"cell": {"a": 11.963, "b": 4.121, "c": 11.541}, "sites": [["Bi", "4c", 0.0147, 0.25, 0.171], ["Bi", "4c", 0.3449, 0.25, 0.9614], ["Se", "4c", 0.0534, 0.25, 0.633], ["Se", "4c", 0.2161, 0.25, 0.3027], ["Se", "4c", 0.3745, 0.25, 0.5531]], "relaxed_in": "r²SCAN+rVV10", "starting_structure": "a measured one from the Crystallography Open Database"}, "ground_state": {"method": "r²SCAN+rVV10", "program": "our DFT code", "energy_above_hull_meV_per_atom": 11, "magnetic_order": "none"}, "notes_on_the_results": {"notes": ["VASP then ran HSE06 on five of the defect's structures and on the perfect cell, with the atoms held. Those are the states that were stable in r²SCAN or might become so, and the hybrid hasn't tested any other charge. The valence-band top is the perfect cell's highest level, moved by r²SCAN's step from its k-point to the true top, and the gap of 1.5 eV is HSE06's by our DFT code. These values leave out spin–orbit coupling, which narrows the ground state's gap by 0.48 eV.", "As the Fermi level rises through the gap, the defect's charge goes from +3 to +1, then −1. (+3/+1) lies 0.62 eV above the valence-band top and 0.91 eV below the conduction-band bottom. It takes more than one electron at once (negative U), and there the charge +2 lies 0.47 eV higher. (+1/−1) lies 0.85 eV above the valence-band top and 0.67 eV below the conduction-band bottom. It takes more than one electron at once (negative U), and there the charge 0 lies 0.32 eV higher.", "Counting from the valence-band top, the study from r²SCAN+rVV10's energies, in the same gap, has (+3/+1) at 0.56 eV; (+1/−1) at 0.76 eV.", "At a charge of −1, it has 5 Bi at 2.77 to 3.36 Å, where Se had 5 Bi at 2.80 to 3.50 Å. At a charge of +1, it has 1 Se at 2.46 Å and 2 Bi at 2.74 to 2.93 Å, where Se had 3 Bi at 2.80 to 3.08 Å (of which 1 Bi is now 4.11 Å away), and lies 0.9 Å off the site. At a charge of +3, it has 2 Se at 2.43 Å and 1 Bi at 2.83 Å, where Se had 3 Bi at 2.80 to 3.08 Å (of which 2 Bi are now 3.92 to 4.49 Å away), and lies 1.4 Å off the site, and one Se atom has moved 1.2 Å towards the defect's site.", "The remaining notes are on the crystal's structure and ground state.", "The crystal lies 11 meV per atom above another structure of this formula, a measured one (COD 9011965) in space group R-3m.", "The ground state's band edges weren't searched for again with spin–orbit coupling, so its gap with that may be too wide."]}, "run_times": {"this_property": ["Our DFT code, r²SCAN single point (20 atoms, 20 k-points): 21 s on 4 vCPUs (AMD EPYC).", "Our DFT code, r²SCAN single point (20 atoms, 84 k-points): 16 s on 16 vCPUs (AMD EPYC).", "Our DFT code, r²SCAN single point with band energies, 4 runs (20 atoms, 20 k-points): from 13 s (bands at 22 k-points) to 20 s (bands at 55 k-points) on 16 vCPUs (AMD EPYC), summing to 68 s.", "Our DFT code, r²SCAN single point with band energies (20 atoms, 32 k-points, bands at 4 k-points): 22 s on 4 vCPUs (AMD EPYC).", "Our DFT code, HSE06 single point with band energies (20 atoms, 32 k-points, bands at 5 k-points): 4.8 min on 32 vCPUs (AMD EPYC).", "Our DFT code, r²SCAN DFPT Γ-point phonons, permittivity and Born charges with their ground state (20 atoms, 40 k-points, further k-points of its own for the field's response): 4.8 min on 16 vCPUs (AMD EPYC).", "pydefect, finite-size charge corrections, 21 runs: 2 to 3 s each on 4 vCPUs, summing to 44 s.", "Its runs, timed or not, include those on the perfect crystal, and the semilocal search for the defect's structures."]}}